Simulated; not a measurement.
{"formula": "ErPO4", "space_group": "I4_1/amd", "property": "relaxed structure and ground state", "method": {"name": "LDA", "program": "our DFT code", "in_general": "The crystal is relaxed with density functional theory in our DFT code, a plane-wave PAW code, using LDA, the local density approximation, with spin. DFT starts from a learned potential's guess (PET-MAD or PET-OMat) where that lies near the starting structure, and from the starting structure too where the guess goes far. A few collinear magnetic orders are tried wherever a moment survives, and the relaxation keeps the starting symmetry unless such an order lowers it. All this is at 0 K, for perfectly ordered crystals, without zero-point energy, spin–orbit coupling, a Hubbard U or long-range dispersion forces.", "caveats": ["Holding 4f in the core can leave false steps in formation energy against La and Lu, which keep it in the valence. We haven't measured them in LDA. A frozen 4f shell overstates the lanthanides' contraction. In our r²SCAN tests against measured cells, insulators' volumes were typically 2% too large with Pr or Nd and 1 to 2% too small with Dy to Tm, against 0.5% too large with Y, La or Lu.", "Its PAW files were made for PBE, and in tests two programs' LDA formation energies typically differed by 0.01 eV per atom, and by 0.02 in oxides.", "Our PAW files hold the 4f electrons of Er in the core, as those of a trivalent ion, so its 4f moments and levels are left out unless a method treats that shell by name."]}, "notes": ["Er is calculated as trivalent, with its 4f electrons held in the core, so their moment and levels are left out. Its PAW file is pslibrary's, regenerated by Quantum ESPRESSO 7.5's atomic code with an added f projector that was set by agreement with VASP.", "Holding 4f in the core can leave false steps in formation energy against La and Lu, which keep it in the valence. We haven't measured them in LDA. A frozen 4f shell overstates the lanthanides' contraction. In our r²SCAN tests against measured cells, insulators' volumes were typically 2% too large with Pr or Nd and 1 to 2% too small with Dy to Tm, against 0.5% too large with Y, La or Lu."], "values": {"volume_Å3_per_atom": 11.22, "density_g_per_cm3": 6.47, "formation_energy_eV_per_atom": -3.438, "band_gap_eV": 6.29, "least_direct_gap_eV": 6.29, "magnetic_order_without_4f_moments": "none"}, "structure": {"origin_choice": 2, "cell": {"a": 6.749, "c": 5.909}, "sites": [["Er", "4a", 0, 0.75, 0.125], ["P", "4b", 0, 0.25, 0.375], ["O", "16h", 0, 0.0726, 0.212]], "relaxed_in": "LDA", "starting_structure": "a measured one from the Crystallography Open Database", "before_relaxation": {"space_group": "I4_1/amd", "origin_choice": 2, "cell": {"a": 6.851, "c": 5.997}, "sites": [["Er", "4a", 0, 0.75, 0.125], ["P", "4b", 0, 0.25, 0.375], ["O", "16h", 0, 0.0743, 0.216]]}}, "measured": ["Measured at an unlisted temperature: a = 6.851 Å and c = 5.997 Å (Ni et al., American Mineralogist 80, 21, 1995; COD 9001658). The relaxed volume is 4.4% smaller. In the measured cell, the relaxed fractional coordinates put every atom within 0.03 Å of its measured place."], "notes_on_the_results": {"notes": ["Relaxed ErPO₄: space group I4_1/amd, 12 atoms in the primitive cell, 11.22 Å³ per atom, 6.47 g/cm³", "Neighbours: Er has 8 O (4 at 2.24 and 4 at 2.32 Å) [distorted ErO₈ triangular dodecahedron]. P has 4 O at 1.54 Å. O has 1 P at 1.54 Å and 2 Er at 2.24 and 2.32 Å. The shortest Er–Er distance is 3.68 Å.", "Formation energy: −3.438 eV per atom, from hcp Er (space group P6_3/mmc), black P (space group Cmce; measured enthalpies usually start from red P or else from white P, which lies higher) and O₂ molecules.", "Magnetism: no moments survive from a start with parallel spins. Er's 4f moment is left out, since its 4f electrons are held in the core.", "Band gap (LDA): 6.29 eV, direct, at Γ."]}, "run_times": {"this_calculation": ["Our DFT code, LDA single point, 2 runs (12 atoms): 6 s (7×7×7 k-mesh) and 7 s (4×4×4 k-mesh, spin-polarised) on 4 vCPUs (Intel Xeon).", "Our DFT code, LDA relaxation (12 atoms, 4×4×4 k-mesh, 7 steps): 17 s on 4 vCPUs (Intel Xeon).", "Our DFT code, LDA single point with band energies, 2 runs (12 atoms, 4×4×4 k-mesh): 3 s (bands at 3 k-points) and 7 s (bands at 50 k-points) on 4 vCPUs (Intel Xeon).", "Together these used 2.7 vCPU-minutes."]}}